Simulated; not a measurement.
{"formula": "Hg3GeO4", "space_group": "P1", "property": "band gap", "method": {"name": "HSE06, without phonons or spin–orbit coupling, but for the values that name the coupling", "program": "dft", "known_error": "In our tests on 31 oxides and halides of Zn, Cd, Ga, In, Ge, Sn or Sb, HSE06's gap was nearly always narrower than the measured one, by 0.55 eV on average."}, "notes": ["HSE06's band edges were sought on its k-mesh, at points where the ground state's bands lie at or near their edges, and where its own levels pointed to a narrower gap. So a place that symmetry doesn't fix is usually taken from those bands, and is only rough.", "The change that spin–orbit coupling makes to the gap is from HSE06 made self-consistent with it.", "Coordinates of k are in the reciprocal axes of the conventional cell."], "caution": "The crystal's structure or ground state is in some doubt; see the notes after the results.", "values": {"band_gap_eV": 2.79, "gap_type": "indirect", "valence_top_at": "near k = (0.08, −0.25, 0.33)", "conduction_bottom_at": "zone-boundary point k = (0.5, 0, 0)", "least_direct_gap_eV": 3.28, "least_direct_gap_at": "zone-boundary point k = (0.5, 0, 0)", "band_gap_with_spin_orbit_eV": 2.79, "least_direct_gap_with_spin_orbit_eV": 3.27}, "structure": {"cell": {"a": 5.142, "b": 5.495, "c": 5.703, "alpha": 64.01, "beta": 94.89, "gamma": 74.75}, "sites": [["Hg", "1a", 0, 0, 0], ["Hg", "1a", 0.2012, 0.3683, 0.6852], ["Hg", "1a", 0.6118, 0.5048, 0.0826], ["Ge", "1a", 0.5721, 0.8802, 0.4692], ["O", "1a", 0.4316, 0.2568, 0.3432], ["O", "1a", 0.2929, 0.7569, 0.487], ["O", "1a", 0.7838, 0.7375, 0.7938], ["O", "1a", 0.7697, 0.7782, 0.2715]], "relaxed_in": "r²SCAN+rVV10", "starting_structure": "a calculated one from the Alexandria database"}, "ground_state": {"method": "r²SCAN+rVV10", "program": "dft", "energy_above_hull_meV_per_atom": 55, "band_gap_eV": 2.12, "band_gap_with_spin_orbit_eV": 2.11, "magnetic_order": "none"}, "notes_on_the_results": {"notes": ["The remaining notes are on the crystal's structure and ground state.", "The crystal's relaxation moved far from the starting structure."]}, "run_times": {"this_property": ["HSE06 single point with band energies, 2 runs (8 atoms): 10 s (36 k-points, bands at 1 k-point) and 26 s (80 k-points, bands at 10 k-points) on 16 vCPUs.", "HSE06+SOC single point with band energies (8 atoms, 36 k-points, bands at 1 k-point): 1.8 min on 16 vCPUs (Intel Xeon).", "Together these used 38 vCPU-minutes."]}}